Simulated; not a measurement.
{"formula": "Sr2Ag3AuSn4", "space_group": "P-4m2", "property": "electron–phonon coupling and superconductivity", "method": {"name": "An attempt at harmonic phonons and their coupling to the electrons by linear response in r²SCAN, without spin–orbit coupling", "program": "dft", "known_error": "In our tests, several metals that have been made had an imaginary phonon in PBEsol, and of the 48 that didn't, three had one in r²SCAN."}, "structure": {"cell": {"a": 4.684, "c": 11.587}, "sites": [["Sr", "2g", 0, 0.5, 0.2391], ["Ag", "1a", 0, 0, 0], ["Ag", "2g", 0, 0.5, 0.6389], ["Au", "1b", 0.5, 0.5, 0], ["Sn", "1c", 0.5, 0.5, 0.5], ["Sn", "1d", 0, 0, 0.5], ["Sn", "2g", 0, 0.5, 0.872]], "relaxed_in": "r²SCAN", "starting_structure": "a calculated one from the Alexandria database"}, "values": {"electron_phonon_coupling_lambda": null, "superconducting_temperature_K": null}, "ground_state": {"method": "r²SCAN", "program": "dft", "energy_above_hull_meV_per_atom": 24, "magnetic_order": "none"}, "notes_on_the_results": {"notes": ["No value is given. Its phonons are real at the calculated wavevectors but come out imaginary between them, as they do in a crystal that is nearly unstable, or on a mesh that is too coarse. One such is 1.4i meV, which may be a real instability or the interpolation's fault. There were 3 runs, in which the phonons' mesh, the k-points and the Fermi surface's mesh stood for supercells of the following widths. At 12, 35 and 93 Å, some phonons came out imaginary between the calculated wavevectors. At 13, 40 and 106 Å, the same happened. At 18, 35 and 106 Å, the same happened. No larger mesh was tried, by our limits on a calculation's memory and time. Spin–orbit coupling is left out, which may matter with Au."]}, "run_times": {"this_property": ["r²SCAN single point, 2 runs (10 atoms): 12 s (32 k-points) and 50 s (384 k-points) on 4 vCPUs (Intel Xeon).", "r²SCAN relaxation (10 atoms, 144 k-points, 2 steps): 31 s on 4 vCPUs (Intel Xeon).", "r²SCAN DFPT electron–phonon coupling with its ground state, Boltzmann resistivity and Eliashberg equations, completed despite an imaginary phonon, 3 runs (10 atoms): from 19 min (243 k-points, 9-point q-mesh, 4,608-point fine k- and q-mesh) to 37 min (216 k-points, 8-point q-mesh, 4,096-point fine k- and q-mesh) on 60 vCPUs (Intel Xeon), summing to 79 min.", "Together these used 79 vCPU-hours."]}}